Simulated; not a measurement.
{"formula": "IrP2O7", "space_group": "P-1", "property": "dielectric response", "method": {"name": "r²SCAN finite displacements for the vibrations and the Born charges, by forces and Berry phases, and HSE06 perturbation theory for the electronic permittivity, at 0 K, in its magnetic order", "program": "dft", "known_error": "In our tests of this method on magnetic insulators in which HSE06 gave a value, most of them with a U, the electronic permittivity was typically 5% from the measured one (12 crystals, whose mean errors reached 10%), and the static one typically 7% (15, many measured at room temperature, whose mean errors reached 21%), but no tested crystal had a moment on a 4d or 5d metal."}, "notes": ["Perturbation theory here doesn't take r²SCAN with spin, so the electronic permittivity is HSE06's, on the same structure.", "The indices and the reflectance, at normal incidence, hold well below the gap and above the vibrations, and the polarisability is by Clausius and Mossotti's relation. A single permittivity is a mean over directions, and the single index and the reflectance follow from the mean electronic permittivity. The principal indices are listed lowest first, and the birefringence is their spread.", "Tensors have x along a and y in the plane of a and b, and a Born tensor is that of the atom at its site's listed position, with a row for each direction of the field. An element's sites are numbered in the structure's order.", "The listed frequencies are harmonic, at Γ and transverse, with each degenerate set given once. Stability away from Γ wasn't calculated.", "The values leave out spin–orbit coupling.", "The remaining notes are on the crystal's structure and ground state.", "The magnetic orders were compared without spin–orbit coupling, which is strong on Ir, and can change which is lowest.", "r²SCAN can choose the wrong magnetic order, or give one to a crystal that really has none."], "caution": "Some of these results are doubtful; see the notes after them.", "values": {"static_permittivity": 6.83, "electronic_permittivity": 3.57, "ionic_permittivity": 3.25, "refractive_index": 1.89, "principal_refractive_indices": [1.78, 1.9, 1.987], "birefringence": 0.207, "reflectance_below_the_gap": 0.095, "electronic_polarisability_Å3_per_formula_unit": 13.9, "static_permittivity_tensor": [[8.44, 0.23, -0.03], [0.23, 5.85, 0.79], [-0.03, 0.79, 6.19]], "electronic_permittivity_tensor": [[3.95, -0.02, -0.01], [-0.02, 3.23, 0.15], [-0.01, 0.15, 3.55]], "born_charges_e": [{"site": "Ir1", "mean": 4.56, "tensor": [[5.44, 0.2, -0.5], [0.56, 4.37, 0.65], [0.2, 1.11, 3.86]]}, {"site": "Ir2", "mean": 4.23, "tensor": [[5.36, -0.07, 0.45], [0.16, 2.64, -0.41], [-0.41, -0.63, 4.67]]}, {"site": "P1", "mean": 4.55, "tensor": [[4.94, -0.79, -0.77], [0.59, 4.27, -0.8], [0.31, -0.77, 4.44]]}, {"site": "P2", "mean": 4.56, "tensor": [[5.41, -0.54, 0.48], [0.28, 4.08, 1.57], [-0.1, 1.51, 4.19]]}, {"site": "O1", "mean": -1.85, "tensor": [[-1.08, 0.46, -0.3], [-0.25, -2.48, 1.46], [0.14, 1.55, -1.98]]}, {"site": "O2", "mean": -1.89, "tensor": [[-2.66, -0.34, 1.36], [-0.51, -1.0, 0.6], [0.89, 0.49, -2.01]]}, {"site": "O3", "mean": -1.94, "tensor": [[-1.56, -0.69, -0.05], [-0.83, -2.78, -0.37], [-0.4, -0.92, -1.48]]}, {"site": "O4", "mean": -2.06, "tensor": [[-3.02, 1.31, 0.71], [0.91, -1.69, -0.85], [0.98, -1.1, -1.46]]}, {"site": "O5", "mean": -2.04, "tensor": [[-3.16, 0.88, -0.93], [0.47, -1.14, 0.55], [-1.19, 0.59, -1.83]]}, {"site": "O6", "mean": -2.05, "tensor": [[-2.96, -0.77, -1.08], [-1.3, -1.58, -0.97], [-1.11, -0.9, -1.59]]}, {"site": "O7", "mean": -1.68, "tensor": [[-1.32, 0.42, 0.6], [0.29, -1.19, -1.31], [0.59, -0.7, -2.53]]}], "infrared_active_frequencies_cm-1": [118, 152, 172, 198, 217, 226, 241, 257, 272, 289, 343, 373, 397, 441, 465, 489, 500, 520, 548, 599, 627, 651, 758, 908, 983, 1003, 1032, 1035, 1053, 1131], "permittivity_that_each_adds": [0.04, 0.08, 0.03, 0.12, 0.04, 0.1, 0.16, 0.12, 0.08, 0.12, 0.24, 0.04, 0.04, 0.14, 0.12, 0.18, 0.03, 0.03, 0.08, 0.04, 0.02, 0.1, 0.03, 0.29, 0.31, 0.18, 0.15, 0.02, 0.18, 0.12], "other_optical_frequencies_cm-1": [86, 94, 114, 171, 183, 201, 256, 308, 333, 388, 406, 439, 470, 482, 499, 525, 593, 606, 616, 776, 953, 972, 1035, 1044, 1084, 1113, 1192], "highest_polar_longitudinal_frequency_cm-1": 1233}, "structure": {"cell": {"a": 4.772, "b": 6.853, "c": 8.067, "alpha": 91.36, "beta": 92.03, "gamma": 106.79}, "sites": [["Ir", "1a", 0, 0, 0], ["Ir", "1h", 0.5, 0.5, 0.5], ["P", "2i", 0.0327, 0.6398, 0.2632], ["P", "2i", 0.3871, 0.7545, 0.8085], ["O", "2i", 0.1389, 0.827, 0.1631], ["O", "2i", 0.1263, 0.327, 0.5817], ["O", "2i", 0.1866, 0.5327, 0.8535], ["O", "2i", 0.2086, 0.9063, 0.822], ["O", "2i", 0.2956, 0.561, 0.3021], ["O", "2i", 0.3621, 0.2166, 0.0613], ["O", "2i", 0.4686, 0.7489, 0.6286]], "relaxed_in": "r²SCAN", "starting_structure": "a guess, made by putting other elements into another crystal's structure, and relaxing or resizing it with learned potentials"}, "ground_state": {"method": "r²SCAN", "program": "dft", "energy_above_hull_meV_per_atom": 0, "magnetic_order": "antiferromagnetic"}, "notes_on_the_results": {"notes": ["Of the 3.25 that the ions add to the mean permittivity, 0.31 comes from the vibration at 983 cm⁻¹ (kinetic energy 67% O and 32% P) and 0.29 from that at 908 cm⁻¹ (79% O and 21% P). The lowest vibration that adds 0.1 or more is at 198 cm⁻¹ (77% O and 18% Ir), and adds 0.12. The polar vibrations' mean frequency, weighted by what each adds and taken over inverse squares, is 362 cm⁻¹. That leaves out those under 152 cm⁻¹, which together add only 0.04.", "The lowest optical vibration's kinetic energy is 80% O and 20% P, and the highest one's 66% O and 34% P.", "Where the gap without exact exchange is narrow or closed, as it is here, HSE06's electronic permittivity can be far off.", "The structure's symmetry forbids piezoelectricity.", "For comparison, the crystal was relaxed again and calculated wholly in PBEsol, with a U of 2.5 eV on Ir. Its volume there is 0.8% larger. Its gap on the k-mesh is then 0.80 eV. That gives a mean electronic permittivity of 5.07 and a static one of 8.24, with the lowest vibration at 78 cm⁻¹. That relaxation, and any run in PBEsol with phonons or Berry phases, count in this record's times, but not in its values.", "The remaining notes are on the crystal's structure and ground state.", "Without a U, the gap in r²SCAN of a compound with moments on an open d shell can be several times too narrow."]}, "run_times": {"this_property": ["r²SCAN finite-difference Γ-point phonons with their ground state (40 atoms, 90 k-points, spin-polarised): 46 min on 16 vCPUs (AMD EPYC).", "r²SCAN single point with Berry-phase polarisation, 61 runs (40 atoms, 120 k-points, spin-polarised): 29 s to 2.4 min each on 16 vCPUs (AMD EPYC), summing to 1.9 h.", "HSE06 single point (40 atoms, 3×3×3 k-mesh, spin-polarised): 1.7 min on 16 vCPUs (AMD EPYC).", "HSE06 DFPT permittivity and Born charges with their ground state (40 atoms, 3×3×3 k-mesh, further k-points of its own for the field's response, spin-polarised): 14 min on 32 vCPUs (AMD EPYC).", "PBEsol+U single point, 4 runs (40 atoms, spin-polarised): from 12 s (24 k-points) to 47 s (90 k-points) on 16 vCPUs (AMD EPYC), summing to 1.9 min.", "PBEsol+U search for the lowest filling of the orbitals (40 atoms, 8 k-points, spin-polarised, light settings): 2.1 min on 4 vCPUs (AMD EPYC).", "PBEsol+U relaxation (40 atoms, 45 k-points, spin-polarised, 7 steps): 35 s on 16 vCPUs (AMD EPYC).", "PBEsol+U single point with band energies, 2 runs (40 atoms, 90 k-points, spin-polarised): 55 s (bands at 76 k-points) and 1.7 min (bands at 156 k-points) on 16 vCPUs (AMD EPYC).", "PBEsol+U DFPT Γ-point phonons, permittivity and Born charges with their ground state (40 atoms, 48 k-points, further k-points of its own for the field's response, spin-polarised): 8.7 min on 16 vCPUs (AMD EPYC).", "Together these used 54 vCPU-hours."]}}